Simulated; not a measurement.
{"formula": "Nb3Cr3C", "space_group": "Fd-3m", "property": "pair of antisites", "of": {"defect": "Cr and Nb on each other's sites", "charge": 0}, "method": {"name": "r²SCAN supercell, relaxed in a fixed cell", "program": "dft", "known_error": "It wasn't checked against measurement; in seven tests a larger cell changed it by up to 0.34 eV, and may change it by more where the two atoms aren't neighbours or leave their sites."}, "notes": ["Those differ slightly, which adds to the error of any difference between the runs, and can by itself fail a check.", "An element's sites are numbered in the order in which the structure lists them.", "The remaining notes are on the crystal's structure and ground state.", "r²SCAN puts the magnetic metals Cr, Fe and Co too low in energy beside many of their compounds, so one that has been made can seem unstable, most of all where that element is among its competing phases."], "structure": {"origin_choice": 2, "cell": {"a": 11.498}, "sites": [["Nb", "48f", 0.4326, 0.125, 0.125], ["Cr", "16c", 0, 0, 0], ["Cr", "32e", 0.2034, 0.2034, 0.2034], ["C", "16d", 0.5, 0.5, 0.5]], "relaxed_in": "r²SCAN", "starting_structure": "a calculated one from the Materials Project"}, "values": {"energy_to_exchange_two_nearby_atoms_eV": null}, "ground_state": {"method": "r²SCAN", "program": "dft", "energy_above_hull_meV_per_atom": 139, "magnetic_order": "none"}, "notes_on_the_results": {"notes": ["Its energy isn't settled. It changes the moments of atoms over 5.0 Å away by up to 1.1 μB, so either its own holes or electrons have settled far from it, or the whole supercell has turned magnetic. In a supercell of 56 atoms that repeats every 8.1 Å, the calculation gave 1.44 eV for the exchange of Cr2–Nb (2.80 Å). The cell's net moment changed by 0.16 μB. A lone swap's energy in this crystal may be very different, so nothing here counts as a value. A learned potential (PET-OMat) gave DFT its first guess."]}, "run_times": {"this_property": ["The learned potential PET-OMat, relaxations of a supercell with an antisite pair (56 atoms, 3 defect positions): 25 s on 16 vCPUs (AMD EPYC).", "r²SCAN relaxation in a fixed cell, 6 runs (56 atoms, 25 k-points): from 53 s (4 steps) to 7.8 min (spin-polarised, 6 steps) on 16 vCPUs, summing to 25 min.", "r²SCAN relaxation in a fixed cell (56 atoms, 25 k-points, 4 steps): 4 s on one H100 GPU.", "r²SCAN single point, with its SCF unconverged, 3 runs (56 atoms, 25 k-points, spin-polarised): 18 to 26 min each on 16 vCPUs (AMD EPYC), summing to 66 min.", "r²SCAN single point, 2 runs (56 atoms, 25 k-points, spin-polarised): 4.4 to 6.1 min each on one H100 GPU.", "r²SCAN single point (56 atoms, 25 k-points, spin-polarised): 38 min on 32 vCPUs (AMD EPYC).", "r²SCAN single point (28 atoms, 50 k-points): 17 s on 4 vCPUs (Intel Xeon 6975P-C).", "r²SCAN single point (28 atoms, 392 k-points): 2.9 min on 16 vCPUs (AMD EPYC).", "r²SCAN single point, 3 runs (56 atoms, 196 k-points, spin-polarised): 9.2 to 15 min each on 32 vCPUs (AMD EPYC), summing to 36 min.", "Together these used 64 vCPU-hours and 11 min of an H100.", "Its runs, timed or not, include those on the perfect crystal."]}}